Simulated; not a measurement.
{"formula": "Rb3KMg2F9", "space_group": "P-3m1", "property": "magnetic ground state among collinear orders", "method": {"name": "r²SCAN", "program": "dft", "known_error": "On oxides and halides that come out as metals without a U in our tests, it told rightly whether a magnet has a net moment or is an antiferromagnet in 25 of 44, and gave moments to 32 of 38 that have no magnetic order. Its competing phases and elements may have used any of our builds. Put on one zero, their energies agreed within 0.13 meV per atom in nine of ten, but about one magnetic run in fifty ended in another state."}, "notes": ["The moments are spins alone, and a site's is that within a sphere whose radius is about 0.4 of its atom's shortest bond.", "A label such as F1 counts that element's sites, in the structure's order.", "r²SCAN can give a metal moments that are too large, or that the real one lacks, and can choose the wrong order."], "caution": "Some of these results are doubtful; see the notes after them.", "values": {"magnetic_order": "ferromagnetic", "kind_of_order_is_decided_in_this_method": false, "net_moment_μB_per_formula_unit": 1.0, "magnetisation_T": 0.049, "site_moments_μB": {"F1": 0.03, "F2": 0.15}, "spin_polarisation_at_fermi_level_percent": -100, "whole_band_gap_of_the_insulating_spin_eV": 7.87, "list_of_orders": [{"order": "parallel spins", "energy_meV_per_magnetic_atom": 0}, {"order": "no moments", "energy_meV_per_magnetic_atom": 14.5}]}, "structure": {"cell": {"a": 5.957, "c": 7.782}, "sites": [["Rb", "1a", 0, 0, 0], ["Rb", "2d", "1/3", "2/3", 0.3275], ["K", "1b", 0, 0, 0.5], ["Mg", "2d", "1/3", "2/3", 0.8622], ["F", "3e", 0.5, 0, 0], ["F", "6i", 0.1832, 0.8168, 0.7077]], "relaxed_in": "r²SCAN", "starting_structure": "a calculated one from the Alexandria database"}, "ground_state": {"method": "r²SCAN", "program": "dft", "energy_above_hull_meV_per_atom": 65}, "notes_on_the_results": {"notes": ["By their coarse meshes of k-points, the list's energies can be several meV off.", "The polarisation is averaged over about 0.1 eV, and is negative since it favours the minority spin.", "The magnetic order is undecided, since a rougher run with opposed spins, which are slight within the atomic spheres, ended near or below parallel spins and wasn't followed up. The values are for the lowest of the other states.", "No state is clearly lower than this one, of those found from seven collinear starts. The list's distances and energies, per magnetic atom, are from rougher runs with fewer k-points, on the structure relaxed from parallel spins. With the two compared states relaxed and with the full k-points, the best other state lies 13.8 meV per magnetic atom higher. One rougher run, whose opposed spins are slight within the atomic spheres, ended 2.9 meV per magnetic atom above parallel spins, and isn't counted among the other states. So parallel spins may lead by less or not at all. The atoms that count as magnetic here are 2/3 of the F.", "The ground state's Fermi level lies less than 0.1 eV below a gap of about 7.5 eV, with 1 hole between them for every 15 atoms. It is a half-metal, with its gap in the majority spin. The crystal's carriers and moments are those of holes in its anions' p bands. A functional without exact exchange spreads such holes too far, and so can a hybrid on the same symmetric structure. A real crystal would probably trap them, on single anions or in bonds between two, and not be a magnetic metal."]}}